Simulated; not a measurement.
{"formula": "RbGeVI6", "space_group": "P312", "property": "magnetic ground state among collinear orders", "method": {"name": "r²SCAN+U+rVV10 (U = 1 eV on V)", "program": "dft", "known_error": "On oxides and halides with a U in our tests, it told rightly whether a magnet has a net moment or is an antiferromagnet in 158 of 184, missed measured ordered moments by 0.3 μB on average, and gave an order to 10 of 11 that really have none. Its competing phases and elements may have used any of our builds. Put on one zero, their energies agreed within 0.13 meV per atom in nine of ten, but about one magnetic run in fifty ended in another state."}, "notes": ["The moments are spins alone, and a site's is that within a sphere whose radius is about 0.4 of its atom's shortest bond.", "The values with spin–orbit coupling rest on a further run, with no atom moved and the spins started along c. All the others leave it out.", "In our tests on five chlorides and bromides, the gap in r²SCAN with a U was up to 1.5 eV too narrow.", "With spin–orbit coupling a gap in r²SCAN+U+rVV10 is usually too narrow, so it needn't be nearer the real one than the gap without."], "caution": "Some of these results are doubtful; see the notes after them.", "values": {"magnetic_order": "ferromagnetic", "kind_of_order_is_decided_in_this_method": false, "net_moment_μB_per_formula_unit": 2.0, "magnetisation_T": 0.062, "site_moments_μB": {"V": 2.05, "I": -0.03}, "with_spin_orbit": {"sizes_of_spin_moments_μB": {"V": 2.07}, "net_spin_moment_μB_per_formula_unit": 2.02}, "without_it_on_the_same_k_points": {"sizes_of_spin_moments_μB": {"V": 2.04}, "net_spin_moment_μB_per_formula_unit": 2.0}, "list_of_orders": [{"order": "parallel spins", "energy_meV_per_magnetic_atom": 0}, {"order": "spins opposed in none of the V–V pairs at 7.43 Å and all at 7.86 Å", "energy_meV_per_magnetic_atom": 0.2}, {"order": "spins opposed in 1/3 of the V–V pairs at 7.43 Å and none at 7.86 Å", "energy_meV_per_magnetic_atom": 3.3}, {"order": "spins opposed in 2/3 of the V–V pairs at 7.43 Å and none at 7.86 Å", "energy_meV_per_magnetic_atom": 6.4}]}, "structure": {"cell": {"a": 7.433, "c": 7.862}, "sites": [["Rb", "1a", 0, 0, 0], ["Ge", "1d", "1/3", "2/3", 0.5], ["V", "1f", "2/3", "1/3", 0.5], ["I", "6l", 0.3758, 0.0183, 0.2923]], "relaxed_in": "r²SCAN+U+rVV10 (U = 1 eV on V)", "starting_structure": "a calculated one from the Alexandria database"}, "ground_state": {"method": "r²SCAN+U+rVV10", "program": "dft", "energy_above_hull_meV_per_atom": 80}, "notes_on_the_results": {"notes": ["By their coarse meshes of k-points, the list's energies can be several meV off.", "The magnetic order is undecided, since the lowest states are too close to rank with confidence. One of them has opposed spins and no net moment, and the values are for another.", "This is the lowest state found from six collinear starts. The list's distances and energies, per V, are from rougher runs with fewer k-points, on the structure relaxed from parallel spins. With the full k-points, and relaxed only where that promised a gain, the best other state lies 0.2 meV per V higher. In the rougher runs, an opposed order at +3.3 meV per V has a gap in r²SCAN+U+rVV10 that is 0.05 eV wider than parallel spins'. The list leaves out further states, from +6.5 up.", "The electrons with a U may settle in several states, and this is the lowest that a search found in this cell. The orbitals with a U have less symmetry than the starting structure, and the atoms were free to follow. A run that starts from free atoms' orbitals, with high parallel spins, ends instead in another insulating state. That lies 7 meV per atom above the lowest state that a search of the orbitals finds, with both on a starting guess that a learned potential had relaxed and DFT hadn't."]}}